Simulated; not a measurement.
{"formula": "FeAlF5", "space_group": "Immm", "property": "surface energy and band edges", "of": {"face": "(1 1 0)", "termination": "half a plane of F, with F at 0.64 Å and FeAlF2 at 1.55 Å beneath it as cut"}, "method": {"name": "r²SCAN+U (U = 2.5 eV on Fe) on a slab, with HSE06 for the band edges that are marked so", "program": "dft", "known_error": "Magnets with a gap are untested, and on ten faces of other crystals ionisation energies were on average 0.8 eV too low in r²SCAN and 0.4 eV off in HSE06, and up to 1.7 and 1.1 too low. No slab in those tests had a U."}, "notes": ["Those differ slightly, which adds to the error of any difference between the runs, and can by itself fail a check.", "The slab was started in the crystal's magnetic order, and no other was tried at the face.", "The band edges are the crystal's own, and leave out the face's states in the gap.", "The moments are sizes, for each element's outermost atoms, however deep those lie. Each is within a sphere whose radius is about 0.4 of its atom's shortest bond, so a change in that bond at the face changes the value by that alone.", "The cut leaves half of one plane on each side, and a face that ends in a whole plane can have very different values.", "The cut breaks 7.5 Fe–F (2.20 Å) and 3.7 Al–F (1.78 Å) bonds per nm², for the two new faces together.", "The slab is bare and stoichiometric. A learned potential (PET-OMat) chose its cut and starting positions, from which r²SCAN+U relaxed it, with its middle held. A reconstruction may have been missed.", "The remaining notes are on the crystal's structure and ground state.", "In our tests on five chlorides and bromides, the gap in r²SCAN with a U was up to 1.5 eV too narrow. We have tested no fluoride, whose gap may be several eV too narrow.", "r²SCAN+U can choose the wrong magnetic order, or give one to a crystal that really has none."], "caution": "Some of these results are doubtful; see the notes after them.", "values": {"surface_energy_J_per_m2": 0.65, "ionisation_energy_eV": 6.6, "electron_affinity_eV": 2.77, "ionisation_energy_hse06_eV": 6.87, "electron_affinity_hse06_eV": 2.23, "gap_at_face_eV": 3.17, "filled_surface_states_above_valence_top_eV": 0.31, "empty_surface_states_below_conduction_bottom_eV": 0.35, "tensile_surface_stress_averaged_over_directions_N_per_m": 2.1, "outer_atoms_move_out_from_slab_middle_A": {"F": -0.26}, "moment_within_spheres_of_topmost_atoms_μB": {"Fe": 3.45}, "their_moment_within_spheres_in_the_crystal_μB": {"Fe": 3.42}}, "structure": {"cell": {"a": 3.564, "b": 6.205, "c": 7.476}, "sites": [["Fe", "2a", 0, 0, 0], ["Al", "2c", 0.5, 0.5, 0], ["F", "2d", 0.5, 0, 0.5], ["F", "4h", 0, 0.2926, 0.5], ["F", "4i", 0, 0, 0.2605]], "relaxed_in": "r²SCAN+U (U = 2.5 eV on Fe)", "starting_structure": "a measured one from the Crystallography Open Database", "slab": {"atoms": 84, "thickness_A": 18.5, "surface_cell": {"a": 5.17, "b": 10.35, "gamma": 87.5}}}, "ground_state": {"method": "r²SCAN+U", "program": "dft", "energy_above_hull_meV_per_atom": 16, "magnetic_order": "antiferromagnetic"}, "notes_on_the_results": {"notes": ["In HSE06 the crystal and the slab may have their open shells in different states, so its band edges are less sure.", "In the slab's middle, the orbitals that have a U started from the crystal's own filling. Near its faces they went on from a thinner slab's, which had started from that too. The free atoms were slightly shaken. Some or all of the outer Fe ions ended in another filling than the crystal's. The outer ions' other fillings weren't searched, and one may lie lower."]}, "run_times": {"this_property": ["The learned potential PET-OMat, first guess at the structure, which DFT may not use (14 atoms): 7 s on 4 vCPUs (Intel Xeon).", "The learned potential PET-OMat, screening and relaxations of candidate slabs, 4 runs: from 75 s (at most 96 atoms, 1 face) to 8.8 min (at most 96 atoms, 12 faces) on 16 vCPUs, summing to 16 min.", "r²SCAN+U relaxation in a fixed cell, with its SCF unconverged, 3 runs (spin-polarised, cell with vacuum): from 8.8 min (42 atoms, 12 k-points) to 13 min (56 atoms, 9 k-points, 3 steps) on 16 vCPUs (AMD EPYC), summing to 33 min.", "r²SCAN+U relaxation in a fixed cell, 3 runs (spin-polarised, cell with vacuum): from 13 min (42 atoms, 12 k-points, 7 steps) to 50 min (56 atoms, 8 k-points, 10 steps) on 32 vCPUs (AMD EPYC), summing to 95 min.", "r²SCAN+U single point, 4 runs (spin-polarised): from 11 s (14 atoms, 72 k-points) to 1.7 min (56 atoms, 9 k-points, cell with vacuum) on 4 vCPUs, summing to 2.7 min.", "r²SCAN+U single point, 11 runs (spin-polarised): from 16 s (28 atoms, 48 k-points) to 8.1 min (70 atoms, 12 k-points, cell with vacuum) on 16 vCPUs (AMD EPYC), summing to 16 min.", "r²SCAN+U relaxation in a fixed cell (14 atoms, 72 k-points, spin-polarised, 6 steps): 4 s on one H100 GPU.", "r²SCAN+U relaxation in a fixed cell, 6 runs (spin-polarised): from 21 s (14 atoms, 72 k-points, 5 steps) to 18 min (84 atoms, 8 k-points, cell with vacuum, 11 steps) on 16 vCPUs (AMD EPYC), summing to 32 min.", "r²SCAN+U relaxation in a fixed cell (28 atoms, 32 k-points, spin-polarised, 8 steps): 2.6 min on 4 vCPUs (Intel Xeon 6975P-C).", "r²SCAN+U single point with band energies, 3 runs (spin-polarised, cell with vacuum): from 3.0 min (70 atoms, 12 k-points, bands at 29 k-points) to 3.3 min (84 atoms, 8 k-points, bands at 22 k-points) on 16 vCPUs (AMD EPYC), summing to 9.4 min.", "r²SCAN+U single point with band energies (14 atoms, 45 k-points, bands at 1 k-point, spin-polarised): 9 s on 4 vCPUs (AMD EPYC).", "HSE06 single point with band energies (14 atoms, 45 k-points, bands at 3 k-points, spin-polarised): 27 s on 16 vCPUs (AMD EPYC).", "HSE06 single point, 3 runs (spin-polarised, cell with vacuum): from 17 min (42 atoms, 6 k-points) to 94 min (56 atoms, 6 k-points) on 16 vCPUs (AMD EPYC), summing to 2.6 h.", "Together these used 122 vCPU-hours and 4 s of an H100.", "These runs were for 4 cuts of its faces together."]}}